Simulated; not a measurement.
{"formula": "CsC6", "space_group": "P6_3/mmc", "property": "plasma frequency and Fermi velocity", "method": {"name": "r²SCAN", "program": "The DFT code and BoltzTraP2 26.3.1", "known_error": "In our tests on 28 metals, its plasma frequencies missed the measured ones by 13% in the median and were mostly too high, most of all in the magnets Fe and FeSn, at 1.7 and 2.6 times the measured."}, "notes": ["BoltzTraP2 interpolated the bands from 108 irreducible k-points. The sums over the Fermi surface are at 300 K, without spin–orbit coupling. The plasma frequency is Drude's, unscreened. All electrons are taken to have one mean free path λ, which isn't calculated. Correlations that make electrons heavier are left out."], "structure": {"cell": {"a": 4.301, "c": 11.864}, "sites": [["Cs", "2c", "1/3", "2/3", 0.25], ["C", "12i", 0.3334, 0, 0]], "relaxed_in": "r²SCAN", "starting_structure": "a calculated one from the Open Quantum Materials Database"}, "values": {"plasma_frequency_eV": 4.89, "rms_fermi_velocity_1e5_m_per_s": 7.47, "resistivity_times_mean_free_path_1e-16_ohm_m2": 16.1, "lowest_plasma_frequency_eV": 2.35, "highest_plasma_frequency_eV": 5.75, "resistivity_times_mean_free_path_along_best_axis_1e-16_ohm_m2": 12.1, "resistivity_times_mean_free_path_along_worst_axis_1e-16_ohm_m2": 48.7}, "ground_state": {"method": "r²SCAN", "program": "dft", "energy_above_hull_meV_per_atom": 5, "magnetic_order": "none"}, "notes_on_the_results": {"notes": ["The plasma frequency is 5.75 eV in the ab plane and 2.35 along c, with a root mean square of 4.89. On their own k-mesh, these sums have 0.22 states per eV and atom at the Fermi level.", "The resistivity times λ is 12.1 × 10⁻¹⁶ Ω m² in the ab plane and 48.7 along c, with a harmonic mean of 16.1."]}, "run_times": {"this_property": ["r²SCAN single point with band energies (14 atoms, 324 k-points, bands at 48 k-points): 16 s on 4 vCPUs (Intel Xeon).", "r²SCAN single point with band energies, 2 runs (14 atoms, 324 k-points): 10 s (bands at 108 k-points) and 10 s (bands at 320 k-points) on 16 vCPUs (Intel Xeon).", "BoltzTraP2, band interpolation and Boltzmann transport, 2 runs (14 atoms, 6 bands): 6 s (108 irreducible k-points) and 7 s (48 irreducible k-points) on 4 vCPUs (AMD EPYC).", "Together these used 7.3 vCPU-minutes."]}}